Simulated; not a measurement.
{"series": "the step X–F + H₂O → X–OH + HF (X is the site's own atom), at the dangling bonds in a stack of HfO₂/SiO₂ on Si(001)", "what_changes": "the site", "about": "These values are gathered from the members' own records, and the series may have further members that aren't given here. A pair of members is compared in the methods that have both. The methods disagree on it if two put it in opposite orders, each by more than any stated margin, and it's otherwise too close to tell if one is within that margin. Signs are counted likewise. A percentage is null where the mean size is within the margin. Agreement between methods doesn't show that they're right.", "quantities": [{"quantity": "the barrier from the start, in eV", "methods_and_checks": ["Plane-wave PAW DFT, with waves that fade out about a cutoff of 510 eV and end at 561, the one k-point (¼, ¼, ¼) and 0.01 eV of Gaussian smearing. A learned potential proposed each route, and r²SCAN and HSE06 each relaxed its ends and its elastic band, unless a member's note says otherwise. The other hybrids are single points on HSE06's path, and the other functionals on r²SCAN's. Each member has its own lowest route, so the partner atoms can differ, as well as what the series changes. A route has a start and an end. Each is this route's own local minimum, with the reactants or the products side by side, and their lowest form can lie well under it. A site alone was relaxed once from the clean stack's structure, with no search for lower forms. Against 10 measured activation energies of H₂'s reaction with dangling bonds and of the H's loss, with zero-point terms, HSE06 was 0.35 eV off on average (16% of their size). That missed our marks, but beat predicting no change between like cases. The others' mean misses were: HISS 0.36 eV (17%), r²SCAN 0.39 eV (18%). At the Si and Ge of a channel, its barriers counted from H₂ in the gas were on average 0.33 eV too low (21%), and its energies to free an H atom 0.48 eV too high (18%). Some of the measured barriers count from H₂ dissolved in the oxide, which could move that first error by 0.1 eV (6%) either way. Those are all in Si, SiGe, SiC or SiO₂, and no other material's, passivant's or step's energy was checked."], "members": [{"member": "a dangling bond on Si, backed by three Si, at H116, 0.6 Å into the Si from interface 4, the lower (001) face of Si under SiO₂", "HSE06": 1.33, "HISS": 1.43, "r²SCAN": 1.33, "r²SCAN+rVV10": 1.32, "RPBE": 1.25}, {"member": "a dangling bond on Si, backed by two Si and one O, at H102, 0.6 Å into the Si from interface 1, the upper (001) face of Si under SiO₂", "HSE06": 1.27, "HISS": 1.37, "r²SCAN": 1.22, "r²SCAN+rVV10": 1.2, "RPBE": 1.08}], "agreement": {"margin": 0.05, "all methods": {"on_each_member's_sign": {"agree": 2, "disagree": 0}, "on_each_pair's_order": {"agree": 1, "disagree": 0}}, "HISS against HSE06": {"on_each_member's_sign": {"agree": 2, "disagree": 0}, "on_each_pair's_order": {"agree": 1, "disagree": 0}, "mean_difference": 0.1, "mean_absolute_difference_as_percent_of_the_mean_size": 7.7, "mean_absolute_difference_in_changes_between_members_as_percent_of_their_mean_size": 0.0}, "r²SCAN against HSE06": {"on_each_member's_sign": {"agree": 2, "disagree": 0}, "on_each_pair's_order": {"agree": 1, "disagree": 0}, "mean_difference": -0.025, "mean_absolute_difference_as_percent_of_the_mean_size": 1.9, "mean_absolute_difference_in_changes_between_members_as_percent_of_their_mean_size": 83.3}, "r²SCAN+rVV10 against HSE06": {"on_each_member's_sign": {"agree": 2, "disagree": 0}, "on_each_pair's_order": {"agree": 1, "disagree": 0}, "mean_difference": -0.04, "mean_absolute_difference_as_percent_of_the_mean_size": 3.1, "mean_absolute_difference_in_changes_between_members_as_percent_of_their_mean_size": 100.0}, "RPBE against HSE06": {"on_each_member's_sign": {"agree": 2, "disagree": 0}, "on_each_pair's_order": {"agree": 1, "disagree": 0}, "mean_difference": -0.135, "mean_absolute_difference_as_percent_of_the_mean_size": 10.4, "mean_absolute_difference_in_changes_between_members_as_percent_of_their_mean_size": 183.3}}}, {"quantity": "the reverse barrier, in eV", "methods_and_checks": ["Plane-wave PAW DFT, with waves that fade out about a cutoff of 510 eV and end at 561, the one k-point (¼, ¼, ¼) and 0.01 eV of Gaussian smearing. A learned potential proposed each route, and r²SCAN and HSE06 each relaxed its ends and its elastic band, unless a member's note says otherwise. The other hybrids are single points on HSE06's path, and the other functionals on r²SCAN's. Each member has its own lowest route, so the partner atoms can differ, as well as what the series changes. A route has a start and an end. Each is this route's own local minimum, with the reactants or the products side by side, and their lowest form can lie well under it. A site alone was relaxed once from the clean stack's structure, with no search for lower forms. Against 10 measured activation energies of H₂'s reaction with dangling bonds and of the H's loss, with zero-point terms, HSE06 was 0.35 eV off on average (16% of their size). That missed our marks, but beat predicting no change between like cases. The others' mean misses were: HISS 0.36 eV (17%), r²SCAN 0.39 eV (18%). At the Si and Ge of a channel, its barriers counted from H₂ in the gas were on average 0.33 eV too low (21%), and its energies to free an H atom 0.48 eV too high (18%). Some of the measured barriers count from H₂ dissolved in the oxide, which could move that first error by 0.1 eV (6%) either way. Those are all in Si, SiGe, SiC or SiO₂, and no other material's, passivant's or step's energy was checked."], "members": [{"member": "a dangling bond on Si, backed by three Si, at H116, 0.6 Å into the Si from interface 4, the lower (001) face of Si under SiO₂", "HSE06": 1.0, "HISS": 1.09, "r²SCAN": 1.01, "r²SCAN+rVV10": 1.01, "RPBE": 0.91}, {"member": "a dangling bond on Si, backed by two Si and one O, at H102, 0.6 Å into the Si from interface 1, the upper (001) face of Si under SiO₂", "HSE06": 2.86, "HISS": 3.0, "r²SCAN": 2.76, "r²SCAN+rVV10": 2.72, "RPBE": 2.9}], "agreement": {"margin": 0.05, "all methods": {"on_each_member's_sign": {"agree": 2, "disagree": 0}, "on_each_pair's_order": {"agree": 1, "disagree": 0}}, "HISS against HSE06": {"on_each_member's_sign": {"agree": 2, "disagree": 0}, "on_each_pair's_order": {"agree": 1, "disagree": 0}, "mean_difference": 0.115, "mean_absolute_difference_as_percent_of_the_mean_size": 6.0, "mean_absolute_difference_in_changes_between_members_as_percent_of_their_mean_size": 2.7}, "r²SCAN against HSE06": {"on_each_member's_sign": {"agree": 2, "disagree": 0}, "on_each_pair's_order": {"agree": 1, "disagree": 0}, "mean_difference": -0.045, "mean_absolute_difference_as_percent_of_the_mean_size": 2.8, "mean_absolute_difference_in_changes_between_members_as_percent_of_their_mean_size": 5.9}, "r²SCAN+rVV10 against HSE06": {"on_each_member's_sign": {"agree": 2, "disagree": 0}, "on_each_pair's_order": {"agree": 1, "disagree": 0}, "mean_difference": -0.065, "mean_absolute_difference_as_percent_of_the_mean_size": 3.9, "mean_absolute_difference_in_changes_between_members_as_percent_of_their_mean_size": 8.1}, "RPBE against HSE06": {"on_each_member's_sign": {"agree": 2, "disagree": 0}, "on_each_pair's_order": {"agree": 1, "disagree": 0}, "mean_difference": -0.025, "mean_absolute_difference_as_percent_of_the_mean_size": 3.4, "mean_absolute_difference_in_changes_between_members_as_percent_of_their_mean_size": 7.0}}}, {"quantity": "the reaction energy, in eV", "methods_and_checks": ["Plane-wave PAW DFT, with waves that fade out about a cutoff of 510 eV and end at 561, the one k-point (¼, ¼, ¼) and 0.01 eV of Gaussian smearing. A learned potential proposed each route, and r²SCAN and HSE06 each relaxed its ends and its elastic band, unless a member's note says otherwise. The other hybrids are single points on HSE06's path, and the other functionals on r²SCAN's. Each member has its own lowest route, so the partner atoms can differ, as well as what the series changes. A route has a start and an end. Each is this route's own local minimum, with the reactants or the products side by side, and their lowest form can lie well under it. A site alone was relaxed once from the clean stack's structure, with no search for lower forms. Against 10 measured activation energies of H₂'s reaction with dangling bonds and of the H's loss, with zero-point terms, HSE06 was 0.35 eV off on average (16% of their size). That missed our marks, but beat predicting no change between like cases. The others' mean misses were: HISS 0.36 eV (17%), r²SCAN 0.39 eV (18%). At the Si and Ge of a channel, its barriers counted from H₂ in the gas were on average 0.33 eV too low (21%), and its energies to free an H atom 0.48 eV too high (18%). Some of the measured barriers count from H₂ dissolved in the oxide, which could move that first error by 0.1 eV (6%) either way. Those are all in Si, SiGe, SiC or SiO₂, and no other material's, passivant's or step's energy was checked."], "members": [{"member": "a dangling bond on Si, backed by three Si, at H116, 0.6 Å into the Si from interface 4, the lower (001) face of Si under SiO₂", "HSE06": 0.33, "HISS": 0.34, "r²SCAN": 0.32, "r²SCAN+rVV10": 0.31, "RPBE": 0.34}, {"member": "a dangling bond on Si, backed by two Si and one O, at H102, 0.6 Å into the Si from interface 1, the upper (001) face of Si under SiO₂", "HSE06": -1.59, "HISS": -1.63, "r²SCAN": -1.54, "r²SCAN+rVV10": -1.52, "RPBE": -1.82}], "agreement": {"margin": 0.05, "all methods": {"on_each_member's_sign": {"agree": 2, "disagree": 0}, "on_each_pair's_order": {"agree": 1, "disagree": 0}}, "HISS against HSE06": {"on_each_member's_sign": {"agree": 2, "disagree": 0}, "on_each_pair's_order": {"agree": 1, "disagree": 0}, "mean_difference": -0.015, "mean_absolute_difference_as_percent_of_the_mean_size": 2.6, "mean_absolute_difference_in_changes_between_members_as_percent_of_their_mean_size": 2.6}, "r²SCAN against HSE06": {"on_each_member's_sign": {"agree": 2, "disagree": 0}, "on_each_pair's_order": {"agree": 1, "disagree": 0}, "mean_difference": 0.02, "mean_absolute_difference_as_percent_of_the_mean_size": 3.1, "mean_absolute_difference_in_changes_between_members_as_percent_of_their_mean_size": 3.1}, "r²SCAN+rVV10 against HSE06": {"on_each_member's_sign": {"agree": 2, "disagree": 0}, "on_each_pair's_order": {"agree": 1, "disagree": 0}, "mean_difference": 0.025, "mean_absolute_difference_as_percent_of_the_mean_size": 4.7, "mean_absolute_difference_in_changes_between_members_as_percent_of_their_mean_size": 4.7}, "RPBE against HSE06": {"on_each_member's_sign": {"agree": 2, "disagree": 0}, "on_each_pair's_order": {"agree": 1, "disagree": 0}, "mean_difference": -0.11, "mean_absolute_difference_as_percent_of_the_mean_size": 12.5, "mean_absolute_difference_in_changes_between_members_as_percent_of_their_mean_size": 12.5}}}, {"quantity": "the top's height over the separated reactants, with the site neutral, any molecule in the gas and any carrier at the band edge of Si, in eV", "methods_and_checks": ["Plane-wave PAW DFT, with waves that fade out about a cutoff of 510 eV and end at 561, the one k-point (¼, ¼, ¼) and 0.01 eV of Gaussian smearing. A learned potential proposed each route, and r²SCAN and HSE06 each relaxed its ends and its elastic band, unless a member's note says otherwise. The other hybrids are single points on HSE06's path, and the other functionals on r²SCAN's. Each member has its own lowest route, so the partner atoms can differ, as well as what the series changes. A route has a start and an end. Each is this route's own local minimum, with the reactants or the products side by side, and their lowest form can lie well under it. A site alone was relaxed once from the clean stack's structure, with no search for lower forms. Against 10 measured activation energies of H₂'s reaction with dangling bonds and of the H's loss, with zero-point terms, HSE06 was 0.35 eV off on average (16% of their size). That missed our marks, but beat predicting no change between like cases. The others' mean misses were: HISS 0.36 eV (17%), r²SCAN 0.39 eV (18%). At the Si and Ge of a channel, its barriers counted from H₂ in the gas were on average 0.33 eV too low (21%), and its energies to free an H atom 0.48 eV too high (18%). Some of the measured barriers count from H₂ dissolved in the oxide, which could move that first error by 0.1 eV (6%) either way. Those are all in Si, SiGe, SiC or SiO₂, and no other material's, passivant's or step's energy was checked."], "members": [{"member": "a dangling bond on Si, backed by three Si, at H116, 0.6 Å into the Si from interface 4, the lower (001) face of Si under SiO₂", "HSE06": 1.77, "HISS": 1.81, "r²SCAN": 1.54, "r²SCAN+rVV10": 1.31, "RPBE": 2.22}, {"member": "a dangling bond on Si, backed by two Si and one O, at H102, 0.6 Å into the Si from interface 1, the upper (001) face of Si under SiO₂", "HSE06": 2.49, "HISS": 2.56, "r²SCAN": 2.22, "r²SCAN+rVV10": 1.98, "RPBE": 2.89}], "agreement": {"margin": 0.05, "all methods": {"on_each_member's_sign": {"agree": 2, "disagree": 0}, "on_each_pair's_order": {"agree": 1, "disagree": 0}}, "HISS against HSE06": {"on_each_member's_sign": {"agree": 2, "disagree": 0}, "on_each_pair's_order": {"agree": 1, "disagree": 0}, "mean_difference": 0.055, "mean_absolute_difference_as_percent_of_the_mean_size": 2.6, "mean_absolute_difference_in_changes_between_members_as_percent_of_their_mean_size": 4.2}, "r²SCAN against HSE06": {"on_each_member's_sign": {"agree": 2, "disagree": 0}, "on_each_pair's_order": {"agree": 1, "disagree": 0}, "mean_difference": -0.25, "mean_absolute_difference_as_percent_of_the_mean_size": 11.7, "mean_absolute_difference_in_changes_between_members_as_percent_of_their_mean_size": 5.6}, "r²SCAN+rVV10 against HSE06": {"on_each_member's_sign": {"agree": 2, "disagree": 0}, "on_each_pair's_order": {"agree": 1, "disagree": 0}, "mean_difference": -0.485, "mean_absolute_difference_as_percent_of_the_mean_size": 22.8, "mean_absolute_difference_in_changes_between_members_as_percent_of_their_mean_size": 6.9}, "RPBE against HSE06": {"on_each_member's_sign": {"agree": 2, "disagree": 0}, "on_each_pair's_order": {"agree": 1, "disagree": 0}, "mean_difference": 0.425, "mean_absolute_difference_as_percent_of_the_mean_size": 20.0, "mean_absolute_difference_in_changes_between_members_as_percent_of_their_mean_size": 6.9}}}]}